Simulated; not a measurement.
{"formula": "NbFe6Al6", "space_group": "Immm", "property": "relaxed structure and formation energy", "method": {"name": "r²SCAN", "program": "dft", "known_error": "On magnetic metals in our tests, it missed measured formation enthalpies by 0.08 eV per atom and volumes by 2% on average. Its competing phases and elements may have used any of our builds. Put on one zero, their energies agreed within 0.13 meV per atom in nine of ten, but about one magnetic run in fifty ended in another state."}, "notes": ["A learned potential took the relaxation's first steps, and DFT finished it. No distortion of lower symmetry was looked for, except any that an order of spins or orbitals brings, so the crystal may be unstable against one.", "The hull is built from a list of measured and predicted phases of these elements, in the same method. Most of those were relaxed by a learned potential and then loosely by DFT, which in a few left the potential's cell as it was.", "In our tests the cohesive energies of 22 transition metals missed by 0.4 eV per atom on average, and a compound carries its elements' errors in proportion.", "The states at the Fermi level are averaged over about 0.1 eV.", "A label such as Fe1 counts that element's sites, in the structure's order.", "The formation energy is relative to bcc Nb, ferromagnetic bcc Fe and fcc Al.", "Our list of phases has no other structure of this formula, so none was compared.", "r²SCAN puts the magnetic metals Cr, Fe and Co too low in energy beside many of their compounds, so one that has been made can seem unstable, most of all where that element is among its competing phases. In our tests, the formation energies of CoSb, Co₂P, Zr₂Co, HfCo₂, FeGe, FeSi and Cr₃Si lay about 0.1 to 0.2 eV per atom above measured ones, but those of Pt's alloys with Cr or Fe (CrPt₃, FePt, FePt₃ and Fe₃Pt) lay about as far below.", "r²SCAN can give a metal moments that are too large, or that the real one lacks, and can choose the wrong order."], "caution": "Some of these results are doubtful; see the notes after them.", "values": {"formation_energy_eV_per_atom": -0.272, "energy_above_hull_meV_per_atom": 33, "cohesive_energy_eV_per_atom": 4.58, "band_gap_eV": 0.0, "states_at_fermi_level_per_eV_per_atom": 0.59, "unenhanced_sommerfeld_coefficient_mJ_per_K2_per_mol_of_atoms": 1.39, "density_g_per_cm3": 5.62, "volume_Å3_per_atom": 13.42, "magnetic_order": "ferromagnetic", "kind_of_order_is_decided_in_this_method": false, "net_moment_μB_per_formula_unit": 12.19, "dimensions_of_bonding": 3, "is_polar": false, "nearest_neighbours_Å": {"Fe–Fe": 2.44, "Fe–Al": 2.52, "Nb–Al": 2.79}, "neighbours": {"Nb": "8 Al (2 at 2.79 and 6 at 2.86 Å) and 12 Fe (4 at 3.20 and 8 at 3.22 Å)", "Fe1": "4 Fe at 2.44 Å, 6 Al (2 at 2.53 and 4 at 2.56 Å) and 2 Nb at 3.20 Å [distorted icosahedron]", "Fe2": "4 Fe (2 at 2.44 and 2 at 2.45 Å), 6 Al (2 at 2.52, 2 at 2.53 and 2 at 2.55 Å) and 2 Nb at 3.22 Å [distorted icosahedron]", "Al1": "6 Fe (4 at 2.53 and 2 at 2.56 Å), 1 Nb at 2.79 Å and 7 Al (1 at 2.86, 2 at 3.09 and 4 at 3.14 Å)", "Al2": "6 Fe (4 at 2.55 and 2 at 2.56 Å), 7 Al (1 at 2.71, 2 at 2.81 and 4 at 3.14 Å) and 1 Nb at 2.86 Å", "Al3": "6 Fe (4 at 2.52 and 2 at 2.53 Å), 5 Al (2 at 2.81, 1 at 2.96 and 2 at 3.09 Å) and 2 Nb at 2.86 Å"}, "lowest_mixture_of_other_formulas": [{"formula": "Fe2Al", "space_group": "P-3m1", "share_of_atoms": 0.692, "formation_energy_eV_per_atom": -0.227, "structure_is_from": "Alexandria"}, {"formula": "NbAl3", "space_group": "I4/mmm", "share_of_atoms": 0.308, "formation_energy_eV_per_atom": -0.481, "structure_is_from": "the Materials Project"}], "energy_above_that_mixture_meV_per_atom": 33}, "structure": {"cell": {"a": 4.904, "b": 8.433, "c": 8.436}, "sites": [["Nb", "2a", 0, 0, 0], ["Fe", "4h", 0, 0.257, 0.5], ["Fe", "8k", 0.25, 0.25, 0.25], ["Al", "4g", 0, 0.3304, 0], ["Al", "4i", 0, 0, 0.3396], ["Al", "4j", 0.5, 0, 0.1757]], "relaxed_in": "r²SCAN", "before_relaxation": {"source": "a calculated one from the Alexandria database", "space_group": "Immm", "cell": {"a": 4.921, "b": 8.368, "c": 8.465}, "sites": [["Nb", "2a", 0, 0, 0], ["Fe", "4h", 0, 0.2573, 0.5], ["Fe", "8k", 0.25, 0.25, 0.25], ["Al", "4g", 0, 0.3289, 0], ["Al", "4i", 0, 0, 0.3402], ["Al", "4j", 0.5, 0, 0.1765]]}}, "notes_on_the_results": {"notes": ["The relaxed crystal is itself among the listed phases, one from Alexandria.", "The magnetic order is undecided, since the lowest states are too close to rank with confidence."]}, "run_times": {"relaxation_and_ground_state": ["The learned potential PET-OMat, first guess at the structure, which DFT may not use (13 atoms): 9 s on 4 vCPUs (AMD EPYC).", "r²SCAN single point, 3 runs: from 10 s (13 atoms, 256 k-points, light settings) to 30 s (26 atoms, 24 k-points, spin-polarised) on 4 vCPUs (AMD EPYC), summing to 53 s.", "r²SCAN single point, 19 runs (spin-polarised): from 7 s (13 atoms, 256 k-points, light settings) to 65 s (26 atoms, 128 k-points, light settings) on 16 vCPUs (AMD EPYC), summing to 6.6 min.", "r²SCAN relaxation, 5 runs (spin-polarised): from 20 s (13 atoms, 256 k-points, 7 steps) to 76 s (26 atoms, 128 k-points, 9 steps) on 16 vCPUs, summing to 4.5 min.", "r²SCAN single point with band energies (13 atoms, 500 k-points, bands at 233 k-points, spin-polarised): 31 s on 16 vCPUs (AMD EPYC).", "Together these used 3.2 vCPU-hours."]}}